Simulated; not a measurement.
{"formula": "Sc2PuI6", "space_group": "C2/m", "property": "magnetic ground state among collinear orders", "method": {"name": "r²SCAN+rVV10", "program": "dft", "known_error": "On compounds of Ce, Yb and the actinides in our tests, it told rightly whether a magnet has a net moment or is an antiferromagnet in 29 of 41, and gave moments to 30 of 43 that have no magnetic order."}, "notes": ["The moments are spins alone, and a site's is that within a sphere whose radius is about 0.4 of its atom's shortest bond.", "The values with spin–orbit coupling rest on a further run, with no atom moved and the spins started along c. All the others leave it out. A small change in an actinide's spin doesn't show that the coupling matters little.", "A partly filled 5f shell has several states in r²SCAN, and a calculation can end in one that is up to 0.1 eV per atom above the lowest, with another gap and another ranking of the magnetic orders.", "The moments on plutonium are the spins alone, without the orbital moment, which opposes the spin and is usually as large or larger. The real moments on plutonium, and their order, may be quite different, or they may vanish. With five 5f electrons plutonium's real moment is about 1 μB at most, and with six it is zero, so a larger spin here doesn't mean a larger real moment.", "r²SCAN puts the filled 5f levels of plutonium too high and the empty ones too low, so the real gap may be much wider than r²SCAN's, as it was by 1.5 to 2 eV in our tests of three dioxides.", "The ground state's band edges weren't searched for again with spin–orbit coupling, so its gap with that may be too wide. The ground state's two gaps alone don't show whether spin–orbit coupling has inverted the bands."], "caution": "Some of these results are doubtful; see the notes after them.", "structure": {"cell": {"a": 16.379, "b": 4.037, "c": 10.239, "beta": 111.97}, "sites": [["Sc", "4i", 0.3499, 0, 0.6972], ["Pu", "2a", 0, 0, 0], ["I", "4i", 0.0234, 0, 0.3201], ["I", "4i", 0.2939, 0, 0.3715], ["I", "4i", 0.3483, 0, 0.9786]], "relaxed_in": "r²SCAN+rVV10", "starting_structure": "a calculated one from the Alexandria database"}, "values": {"magnetic_order": "antiferromagnetic", "kind_of_order_is_decided_in_this_method": false, "net_moment_μB_per_formula_unit": 0.0, "site_moments_μB": {"Sc": [0.54, -0.54], "Pu": [5.41, -5.41]}, "with_spin_orbit": {"sizes_of_spin_moments_μB": {"Sc": 0.55, "Pu": 5.22}}, "without_it_on_the_same_k_points": {"sizes_of_spin_moments_μB": {"Sc": 0.54, "Pu": 5.41}}, "list_of_orders": [{"order": "the ground state's order (spins opposed in none of the Pu–Sc pairs at 3.74 Å, none of the Pu–Pu pairs at 4.04 Å, all of the Sc–Sc pairs at 4.62 Å and all at 7.43 Å)", "energy_meV_per_magnetic_atom": -0.3}, {"order": "parallel spins", "energy_meV_per_magnetic_atom": 0}, {"order": "spins opposed in none of the Pu–Sc pairs at 3.74 Å, none of the Pu–Pu pairs at 4.04 Å, all of the Sc–Sc pairs at 4.62 Å and none at 7.43 Å", "energy_meV_per_magnetic_atom": 0.5}]}, "ground_state": {"method": "r²SCAN+rVV10", "program": "dft", "energy_above_hull_meV_per_atom": 9}, "notes_on_the_results": {"notes": ["By their coarse meshes of k-points, the list's energies can be several meV off.", "The magnetic order is undecided, since the lowest states are too close to rank with confidence. One of them has a net moment of 8.0 μB per formula unit, and the values are for another. Spins are parallel out to 4.04 Å, and opposed in all of the Sc–Sc pairs at 4.60 Å and in none at 6.31 Å. The spins form (001) layers 2.9 to 3.7 Å apart, three up and three down.", "This is the lowest state found from 20 collinear starts. The list's distances and energies, per Sc or Pu atom, are from rougher runs with fewer k-points, on the structure relaxed from parallel spins. With the two compared states relaxed and with the full k-points, this state lies 0.3 meV per Sc or Pu atom below parallel spins. The list leaves out further states, from +1.7 up."]}}